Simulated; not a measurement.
{"series": "A molecule breaks one of a surface atom's bonds (the etchant: HCl; the proton's relay: none; the surface: Si₀.₅Ge₀.₅(100)-(2×1), with one H on each dimer atom; the site: 3; the atom's end groups: H; the atom's bonds to the solid: 3; the kind of bond: one to the solid)", "what_changes": "the bond", "about": "These values are gathered from the members' own records, and the series may have further members that aren't given here. A pair of members is compared in the methods that have both. The methods disagree on it if two put it in opposite orders, each by more than any stated margin, and it's otherwise too close to tell if one is within that margin. Signs are counted likewise. A percentage is null where the mean size is within the margin. Agreement between methods doesn't show that they're right.", "quantities": [{"quantity": "the adsorption energy, in eV", "methods_and_checks": ["Plane-wave PAW DFT on slabs in the DFT code, with no zero-point terms. A learned potential proposed the structures, r²SCAN+rVV10 converged them, and any other method is a single point on those. Where 17 saddles from the same search were set against experiments, mostly for small molecules on silicon and metals, r²SCAN+rVV10's energy from the gas was off by 0.38 eV on average (70% of their mean size), and too low in 16. Against seven measured activation energies of eliminations from silanes, halodisilanes and germanes in the gas, r²SCAN+rVV10 with zero-point terms was off by 0.18 eV on average (8%), and missed our mark on the changes between like reactions (0.28 eV off, or about 100% of their mean size). On those molecules ωB97M-V (7%) and CCSD(T) (5%) met our marks. The highest step of one atom's removal didn't predict the measured activation energies of eight whole etches of Si and SiO₂, and missed our mark. Three of those, all by halogens or their atoms, had a stage for which no path to a stable product was found, and the other five were off by 0.8 eV on average (about 80%). RPBE has no dispersion term, so can put a state that dispersion binds, as it does a large adsorbed molecule, far too high. The methods' agreement is therefore also counted without it."], "members": [{"member": "to *Si (a back bond)", "note": "Its own record lists a doubt.", "r²SCAN+rVV10": -0.19, "HSE06-D3(BJ)": -0.24, "rev-vdW-DF2": -0.18, "RPBE": 0.14, "ωB97M-V": -0.21}, {"member": "to *SiH (a dimer bond)", "note": "Its own record lists a doubt.", "r²SCAN+rVV10": -0.2, "HSE06-D3(BJ)": -0.25, "rev-vdW-DF2": -0.19, "RPBE": 0.14, "ωB97M-V": -0.22}], "agreement": {"margin": 0.03, "all methods but RPBE": {"on_each_member's_sign": {"agree": 2, "disagree": 0}, "on_each_pair's_order": {"agree": 0, "disagree": 0, "too_close_to_tell": 1}}, "all methods": {"on_each_member's_sign": {"agree": 0, "disagree": 2}, "on_each_pair's_order": {"agree": 0, "disagree": 0, "too_close_to_tell": 1}}, "HSE06-D3(BJ) against r²SCAN+rVV10": {"on_each_member's_sign": {"agree": 2, "disagree": 0}, "on_each_pair's_order": {"agree": 0, "disagree": 0, "too_close_to_tell": 1}, "mean_difference": -0.05, "mean_absolute_difference_as_percent_of_the_mean_size": 25.6, "mean_absolute_difference_in_changes_between_members_as_percent_of_their_mean_size": null}, "rev-vdW-DF2 against r²SCAN+rVV10": {"on_each_member's_sign": {"agree": 2, "disagree": 0}, "on_each_pair's_order": {"agree": 0, "disagree": 0, "too_close_to_tell": 1}, "mean_difference": 0.01, "mean_absolute_difference_as_percent_of_the_mean_size": 5.1, "mean_absolute_difference_in_changes_between_members_as_percent_of_their_mean_size": null}, "ωB97M-V against r²SCAN+rVV10": {"on_each_member's_sign": {"agree": 2, "disagree": 0}, "on_each_pair's_order": {"agree": 0, "disagree": 0, "too_close_to_tell": 1}, "mean_difference": -0.02, "mean_absolute_difference_as_percent_of_the_mean_size": 10.3, "mean_absolute_difference_in_changes_between_members_as_percent_of_their_mean_size": null}, "RPBE against r²SCAN+rVV10": {"on_each_member's_sign": {"agree": 0, "disagree": 2}, "on_each_pair's_order": {"agree": 0, "disagree": 0, "too_close_to_tell": 1}, "mean_difference": 0.335, "mean_absolute_difference_as_percent_of_the_mean_size": 171.8, "mean_absolute_difference_in_changes_between_members_as_percent_of_their_mean_size": null}}}, {"quantity": "the reaction energy, in eV", "methods_and_checks": ["Plane-wave PAW DFT on slabs in the DFT code, with no zero-point terms. A learned potential proposed the structures, r²SCAN+rVV10 converged them, and any other method is a single point on those. Where 17 saddles from the same search were set against experiments, mostly for small molecules on silicon and metals, r²SCAN+rVV10's energy from the gas was off by 0.38 eV on average (70% of their mean size), and too low in 16. Against seven measured activation energies of eliminations from silanes, halodisilanes and germanes in the gas, r²SCAN+rVV10 with zero-point terms was off by 0.18 eV on average (8%), and missed our mark on the changes between like reactions (0.28 eV off, or about 100% of their mean size). On those molecules ωB97M-V (7%) and CCSD(T) (5%) met our marks. The highest step of one atom's removal didn't predict the measured activation energies of eight whole etches of Si and SiO₂, and missed our mark. Three of those, all by halogens or their atoms, had a stage for which no path to a stable product was found, and the other five were off by 0.8 eV on average (about 80%). RPBE has no dispersion term, so can put a state that dispersion binds, as it does a large adsorbed molecule, far too high. The methods' agreement is therefore also counted without it."], "members": [{"member": "to *Si (a back bond)", "note": "Its own record lists a doubt. It's to the lowest product found, which is at another bond or site than the path. The path's own is +0.10 eV in r²SCAN+rVV10. ", "r²SCAN+rVV10": -0.07, "HSE06-D3(BJ)": -0.04, "rev-vdW-DF2": -0.07, "RPBE": 0.33, "ωB97M-V": -0.1}, {"member": "to *SiH (a dimer bond)", "note": "Its own record lists a doubt. It's to the lowest product found. The first search's product gives -0.63 eV in r²SCAN+rVV10. ", "r²SCAN+rVV10": -0.69, "HSE06-D3(BJ)": -0.71, "rev-vdW-DF2": -0.63, "RPBE": -0.13, "ωB97M-V": -0.78}], "agreement": {"margin": 0.03, "all methods but RPBE": {"on_each_member's_sign": {"agree": 2, "disagree": 0}, "on_each_pair's_order": {"agree": 1, "disagree": 0}}, "all methods": {"on_each_member's_sign": {"agree": 1, "disagree": 1}, "on_each_pair's_order": {"agree": 1, "disagree": 0}}, "HSE06-D3(BJ) against r²SCAN+rVV10": {"on_each_member's_sign": {"agree": 2, "disagree": 0}, "on_each_pair's_order": {"agree": 1, "disagree": 0}, "mean_difference": 0.005, "mean_absolute_difference_as_percent_of_the_mean_size": 6.6, "mean_absolute_difference_in_changes_between_members_as_percent_of_their_mean_size": 8.1}, "rev-vdW-DF2 against r²SCAN+rVV10": {"on_each_member's_sign": {"agree": 2, "disagree": 0}, "on_each_pair's_order": {"agree": 1, "disagree": 0}, "mean_difference": 0.03, "mean_absolute_difference_as_percent_of_the_mean_size": 7.9, "mean_absolute_difference_in_changes_between_members_as_percent_of_their_mean_size": 9.7}, "ωB97M-V against r²SCAN+rVV10": {"on_each_member's_sign": {"agree": 2, "disagree": 0}, "on_each_pair's_order": {"agree": 1, "disagree": 0}, "mean_difference": -0.06, "mean_absolute_difference_as_percent_of_the_mean_size": 15.8, "mean_absolute_difference_in_changes_between_members_as_percent_of_their_mean_size": 9.7}, "RPBE against r²SCAN+rVV10": {"on_each_member's_sign": {"agree": 1, "disagree": 1}, "on_each_pair's_order": {"agree": 1, "disagree": 0}, "mean_difference": 0.48, "mean_absolute_difference_as_percent_of_the_mean_size": 126.3, "mean_absolute_difference_in_changes_between_members_as_percent_of_their_mean_size": 25.8}}}]}